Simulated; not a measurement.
{"material": "amorphous Ga₀.₈La₀.₂O₀.₉₁N₀.₃₉ on GaN", "family": "amorphous insulators on GaN and silicon carbide", "design": {"channel": "GaN", "host": "Ga", "guest": "La", "share": 0.2, "nitrogen": 0.3}, "what": "one periodic stack of amorphous Ga₀.₈La₀.₂O₀.₉₁N₀.₃₉ and GaN(0001), with two interfaces", "formula": "Ga164La11H18N143O57", "method": "Quenched from the melt with the learned potential PET-MAD, and partly relaxed in r²SCAN with the channel's inner planes held. The barriers use this stack's line-up, HSE06 edges for the channel, and dielectric-dependent PBE0 edges for the vibrating glass. The channel is two mirrored halves, whose backs are capped with hydrogen and face each other across a gap.", "check_against_measurements": {"summary": "Barriers for holes were compared with 18 photoemission values from three groups, mostly of simple oxides on GaN. A change of insulator within one group's values was 0.63 eV off, against 1.03 eV for predicting no change, but among the metal oxides alone it was hardly better than predicting no change. Barriers for electrons failed the same check (1.6 eV off, no better than no change), and oxynitrides, the interface's own dipole and the other properties are unchecked.", "properties": {"barrier for holes": {"bar": "missed, with an error in a change of 0.63 eV, where 0.5 was allowed and predicting no change gives 1.03", "least_change_taken_as_resolved": "0.65 eV"}}, "failed": {"barrier for electrons": "an error in a change of 1.63 eV, against a bar of 0.50 and 1.60 for predicting no change"}}, "known_limit": "Against 12 measured cases on GaN and SiC, ten of this method's conduction edges were within about 0.8 eV, as often high as low. MgO's was about 3 eV too low, and that of an oxide of Al and Ti 1.5 eV too high. So a change in the barrier for electrons between insulators was no better than predicting none.", "caveats": ["By our own rule, a cell is partly crystallised if its cations' strongest Bragg peak is over half a perfect crystal's. Glassy ones have 0.15 to 0.4 of it, and some lie between.", "The hybrid's gaps of these glasses can miss those of real films by about 2 eV either way. Silica's is 9.9 eV against a measured 8.9 (Afanas'ev and Stesmans, 2000), and MgO's barriers on GaN are 2.3 eV for holes and 0.1 for electrons, against a measured 1.2 and 2.8 (Supardan and colleagues, 2019)."], "against_photoemission": "This very pair wasn't compared. In the check's Ga₂O₃ on GaN, the insulator's conduction edge over the channel's valence edge is 0.38 eV below one group's measured value, and the barrier for holes is within 0.1 eV of one group's measured value. Nitrogen moves the valence edge, and this design may miss by another amount.", "quench_ps": 13.8, "partly_crystallised": false, "strongest_bragg_peak_of_the_cations": 0.213, "barriers_ev": {"electrons": 0.443, "holes": 0.004}, "r2scan_gap_at_one_k_point_ev": 1.793, "largest_force_left_ev_angstrom": 0.182, "structure_from_learned_potential": {"lattice_angstrom": [[9.567, 5.524, 0.0], [-9.567, 5.524, 0.0], [0.0, 0.0, 48.051]], "sites_fractional": [["Ga", 0.0001, 0.5016, 0.5831], ["Ga", 0.1681, 0.8363, 0.5825], ["Ga", 0.9982, 0.999, 0.5858], ["Ga", 0.1673, 0.3323, 0.5814], ["Ga", 0.3284, 0.6645, 0.5838], ["Ga", 0.3342, 0.1661, 0.5829], ["Ga", 0.5012, 0.4989, 0.5804], ["Ga", 0.6656, 0.8295, 0.5803], ["Ga", 0.5033, 0.992, 0.5865], ["Ga", 0.6672, 0.3251, 0.5799], ["Ga", 0.8373, 0.6667, 0.5842], ["Ga", 0.8381, 0.1636, 0.5886], ["N", 0.1658, 0.668, 0.5703], ["N", 0.3403, 0.001, 0.5717], ["N", 0.1652, 0.1636, 0.5703], ["N", 0.3338, 0.5017, 0.57], ["N", 0.4957, 0.8275, 0.5702], ["N", 0.4993, 0.3291, 0.5689], ["N", 0.6694, 0.6638, 0.569], ["N", 0.8348, 0.0007, 0.5711], ["N", 0.6699, 0.1567, 0.5716], ["N", 0.8343, 0.4987, 0.5699], ["N", 0.0011, 0.8348, 0.5704], ["N", 0.9984, 0.3322, 0.5713], ["Ga", 0.1666, 0.6668, 0.5296], ["Ga", 0.3352, 0.0004, 0.5303], ["Ga", 0.1659, 0.1653, 0.5297], ["Ga", 0.3334, 0.5009, 0.5292], ["Ga", 0.4989, 0.833, 0.5297], ["Ga", 0.4994, 0.3323, 0.5288], ["Ga", 0.6678, 0.6664, 0.529], ["Ga", 0.8348, 0.0017, 0.5304], ["Ga", 0.6675, 0.1635, 0.5305], ["Ga", 0.834, 0.5009, 0.5294], ["Ga", 0.9997, 0.8338, 0.53], ["Ga", 0.9983, 0.3323, 0.5302], ["N", 0.0, 0.5, 0.5165], ["N", 0.1667, 0.8333, 0.5165], ["N", 0.0, 0.0, 0.5165], ["N", 0.1667, 0.3333, 0.5165], ["N", 0.3333, 0.6667, 0.5165], ["N", 0.3333, 0.1667, 0.5165], ["N", 0.5, 0.5, 0.5165], ["N", 0.6667, 0.8333, 0.5165], ["N", 0.5, 0.0, 0.5165], ["N", 0.6667, 0.3333, 0.5165], ["N", 0.8333, 0.6667, 0.5165], ["N", 0.8333, 0.1667, 0.5165], ["Ga", 0.0, 0.5, 0.4758], ["Ga", 0.1667, 0.8333, 0.4758], ["Ga", 0.0, 0.0, 0.4758], ["Ga", 0.1667, 0.3333, 0.4758], ["Ga", 0.3333, 0.6667, 0.4758], ["Ga", 0.3333, 0.1667, 0.4758], ["Ga", 0.5, 0.5, 0.4758], ["Ga", 0.6667, 0.8333, 0.4758], ["Ga", 0.5, 0.0, 0.4758], ["Ga", 0.6667, 0.3333, 0.4758], ["Ga", 0.8333, 0.6667, 0.4758], ["Ga", 0.8333, 0.1667, 0.4758], ["N", 0.1667, 0.6667, 0.4625], ["N", 0.3333, 1.0, 0.4625], ["N", 0.1667, 0.1667, 0.4625], ["N", 0.3333, 0.5, 0.4625], ["N", 0.5, 0.8333, 0.4625], ["N", 0.5, 0.3333, 0.4625], ["N", 0.6667, 0.6667, 0.4625], ["N", 0.8333, 1.0, 0.4625], ["N", 0.6667, 0.1667, 0.4625], ["N", 0.8333, 0.5, 0.4625], ["N", 0.0, 0.8333, 0.4625], ["N", 1.0, 0.3333, 0.4625], ["Ga", 0.1667, 0.6667, 0.4218], ["Ga", 0.3333, 1.0, 0.4218], ["Ga", 0.1667, 0.1667, 0.4218], ["Ga", 0.3333, 0.5, 0.4218], ["Ga", 0.5, 0.8333, 0.4218], ["Ga", 0.5, 0.3333, 0.4218], ["Ga", 0.6667, 0.6667, 0.4218], ["Ga", 0.8333, 1.0, 0.4218], ["Ga", 0.6667, 0.1667, 0.4218], ["Ga", 0.8333, 0.5, 0.4218], ["Ga", 0.0, 0.8333, 0.4218], ["Ga", 1.0, 0.3333, 0.4218], ["N", 0.0, 0.5, 0.4084], ["N", 0.1667, 0.8333, 0.4084], ["N", 0.0, 0.0, 0.4084], ["N", 0.1667, 0.3333, 0.4084], ["N", 0.3333, 0.6667, 0.4084], ["N", 0.3333, 0.1667, 0.4084], ["N", 0.5, 0.5, 0.4084], ["N", 0.6667, 0.8333, 0.4084], ["N", 0.5, 0.0, 0.4084], ["N", 0.6667, 0.3333, 0.4084], ["N", 0.8333, 0.6667, 0.4084], ["N", 0.8333, 0.1667, 0.4084], ["Ga", 0.0, 0.5, 0.3677], ["Ga", 0.1667, 0.8333, 0.3677], ["Ga", 0.0, 0.0, 0.3677], ["Ga", 0.1667, 0.3333, 0.3677], ["Ga", 0.3333, 0.6667, 0.3677], ["Ga", 0.3333, 0.1667, 0.3677], ["Ga", 0.5, 0.5, 0.3677], ["Ga", 0.6667, 0.8333, 0.3677], ["Ga", 0.5, 0.0, 0.3677], ["Ga", 0.6667, 0.3333, 0.3677], ["Ga", 0.8333, 0.6667, 0.3677], ["Ga", 0.8333, 0.1667, 0.3677], ["N", 0.1667, 0.6667, 0.3544], ["N", 0.3333, 1.0, 0.3544], ["N", 0.1667, 0.1667, 0.3544], ["N", 0.3333, 0.5, 0.3544], ["N", 0.5, 0.8333, 0.3544], ["N", 0.5, 0.3333, 0.3544], ["N", 0.6667, 0.6667, 0.3544], ["N", 0.8333, 1.0, 0.3544], ["N", 0.6667, 0.1667, 0.3544], ["N", 0.8333, 0.5, 0.3544], ["N", 0.0, 0.8333, 0.3544], ["N", 1.0, 0.3333, 0.3544], ["H", 0.3333, 1.0, 0.3332], ["H", 0.1667, 0.1667, 0.3332], ["H", 0.3333, 0.5, 0.3332], ["H", 0.5, 0.8333, 0.3332], ["H", 0.6667, 0.6667, 0.3332], ["H", 0.6667, 0.1667, 0.3332], ["H", 0.8333, 0.5, 0.3332], ["H", 0.0, 0.8333, 0.3332], ["H", 1.0, 0.3333, 0.3332], ["Ga", 0.0012, 0.5, 0.9991], ["Ga", 0.1624, 0.8317, 0.0019], ["Ga", 0.9946, 0.9992, 0.0012], ["Ga", 0.1609, 0.3304, 0.999], ["Ga", 0.328, 0.6665, 0.9982], ["Ga", 0.3304, 0.1669, 0.004], ["Ga", 0.4976, 0.5007, 0.0011], ["Ga", 0.6633, 0.832, 0.9981], ["Ga", 0.4963, 0.9985, 0.0013], ["Ga", 0.6667, 0.3356, 0.0013], ["Ga", 0.8338, 0.667, 0.9968], ["Ga", 0.8289, 0.1621, 0.0005], ["N", 0.1657, 0.6663, 0.0137], ["N", 0.3315, 0.9997, 0.0145], ["N", 0.1623, 0.1664, 0.0141], ["N", 0.328, 0.4988, 0.0128], ["N", 0.4968, 0.8316, 0.0124], ["N", 0.4999, 0.3354, 0.0139], ["N", 0.6662, 0.6668, 0.0123], ["N", 0.8256, 0.9955, 0.014], ["N", 0.6633, 0.1662, 0.0135], ["N", 0.8339, 0.5013, 0.0132], ["N", 0.9962, 0.833, 0.0134], ["N", 0.9961, 0.3301, 0.013], ["Ga", 0.1669, 0.6661, 0.054], ["Ga", 0.3332, 0.9994, 0.0549], ["Ga", 0.1652, 0.1669, 0.0545], ["Ga", 0.3322, 0.5, 0.0536], ["Ga", 0.4998, 0.8324, 0.0535], ["Ga", 0.501, 0.3346, 0.0546], ["Ga", 0.6678, 0.6674, 0.0533], ["Ga", 0.8317, 0.999, 0.0542], ["Ga", 0.6667, 0.1668, 0.0542], ["Ga", 0.8344, 0.5013, 0.0536], ["Ga", 0.9987, 0.8327, 0.0539], ["Ga", 0.9997, 0.3333, 0.0537], ["N", 0.0, 0.5, 0.0674], ["N", 0.1667, 0.8333, 0.0674], ["N", 0.0, 0.0, 0.0674], ["N", 0.1667, 0.3333, 0.0674], ["N", 0.3333, 0.6667, 0.0674], ["N", 0.3333, 0.1667, 0.0674], ["N", 0.5, 0.5, 0.0674], ["N", 0.6667, 0.8333, 0.0674], ["N", 0.5, 0.0, 0.0674], ["N", 0.6667, 0.3333, 0.0674], ["N", 0.8333, 0.6667, 0.0674], ["N", 0.8333, 0.1667, 0.0674], ["Ga", 0.0, 0.5, 0.1081], ["Ga", 0.1667, 0.8333, 0.1081], ["Ga", 0.0, 0.0, 0.1081], ["Ga", 0.1667, 0.3333, 0.1081], ["Ga", 0.3333, 0.6667, 0.1081], ["Ga", 0.3333, 0.1667, 0.1081], ["Ga", 0.5, 0.5, 0.1081], ["Ga", 0.6667, 0.8333, 0.1081], ["Ga", 0.5, 0.0, 0.1081], ["Ga", 0.6667, 0.3333, 0.1081], ["Ga", 0.8333, 0.6667, 0.1081], ["Ga", 0.8333, 0.1667, 0.1081], ["N", 0.1667, 0.6667, 0.1214], ["N", 0.3333, 1.0, 0.1214], ["N", 0.1667, 0.1667, 0.1214], ["N", 0.3333, 0.5, 0.1214], ["N", 0.5, 0.8333, 0.1214], ["N", 0.5, 0.3333, 0.1214], ["N", 0.6667, 0.6667, 0.1214], ["N", 0.8333, 1.0, 0.1214], ["N", 0.6667, 0.1667, 0.1214], ["N", 0.8333, 0.5, 0.1214], ["N", 0.0, 0.8333, 0.1214], ["N", 1.0, 0.3333, 0.1214], ["Ga", 0.1667, 0.6667, 0.1622], ["Ga", 0.3333, 1.0, 0.1622], ["Ga", 0.1667, 0.1667, 0.1622], ["Ga", 0.3333, 0.5, 0.1622], ["Ga", 0.5, 0.8333, 0.1622], ["Ga", 0.5, 0.3333, 0.1622], ["Ga", 0.6667, 0.6667, 0.1622], ["Ga", 0.8333, 1.0, 0.1622], ["Ga", 0.6667, 0.1667, 0.1622], ["Ga", 0.8333, 0.5, 0.1622], ["Ga", 0.0, 0.8333, 0.1622], ["Ga", 1.0, 0.3333, 0.1622], ["N", 0.0, 0.5, 0.1755], ["N", 0.1667, 0.8333, 0.1755], ["N", 0.0, 0.0, 0.1755], ["N", 0.1667, 0.3333, 0.1755], ["N", 0.3333, 0.6667, 0.1755], ["N", 0.3333, 0.1667, 0.1755], ["N", 0.5, 0.5, 0.1755], ["N", 0.6667, 0.8333, 0.1755], ["N", 0.5, 0.0, 0.1755], ["N", 0.6667, 0.3333, 0.1755], ["N", 0.8333, 0.6667, 0.1755], ["N", 0.8333, 0.1667, 0.1755], ["Ga", 0.0, 0.5, 0.2162], ["Ga", 0.1667, 0.8333, 0.2162], ["Ga", 0.0, 0.0, 0.2162], ["Ga", 0.1667, 0.3333, 0.2162], ["Ga", 0.3333, 0.6667, 0.2162], ["Ga", 0.3333, 0.1667, 0.2162], ["Ga", 0.5, 0.5, 0.2162], ["Ga", 0.6667, 0.8333, 0.2162], ["Ga", 0.5, 0.0, 0.2162], ["Ga", 0.6667, 0.3333, 0.2162], ["Ga", 0.8333, 0.6667, 0.2162], ["Ga", 0.8333, 0.1667, 0.2162], ["N", 0.1667, 0.6667, 0.2295], ["N", 0.3333, 1.0, 0.2295], ["N", 0.1667, 0.1667, 0.2295], ["N", 0.3333, 0.5, 0.2295], ["N", 0.5, 0.8333, 0.2295], ["N", 0.5, 0.3333, 0.2295], ["N", 0.6667, 0.6667, 0.2295], ["N", 0.8333, 1.0, 0.2295], ["N", 0.6667, 0.1667, 0.2295], ["N", 0.8333, 0.5, 0.2295], ["N", 0.0, 0.8333, 0.2295], ["N", 1.0, 0.3333, 0.2295], ["H", 0.3333, 1.0, 0.2508], ["H", 0.1667, 0.1667, 0.2508], ["H", 0.3333, 0.5, 0.2508], ["H", 0.5, 0.8333, 0.2508], ["H", 0.6667, 0.6667, 0.2508], ["H", 0.6667, 0.1667, 0.2508], ["H", 0.8333, 0.5, 0.2508], ["H", 0.0, 0.8333, 0.2508], ["H", 1.0, 0.3333, 0.2508], ["O", 0.1748, 0.7611, 0.8035], ["O", 0.3173, 0.0489, 0.8157], ["O", 0.8056, 0.1372, 0.962], ["O", 0.6413, 0.8063, 0.959], ["Ga", 0.4523, 0.4761, 0.8878], ["Ga", 0.3255, 0.3207, 0.948], ["Ga", 0.6666, 0.1648, 0.9483], ["Ga", 0.0307, 0.3586, 0.6367], ["O", 0.9377, 0.4416, 0.7742], ["N", 0.8004, 0.8758, 0.6719], ["N", 0.8666, 0.1838, 0.6295], ["Ga", 0.7012, 0.9202, 0.7587], ["Ga", 0.9079, 0.059, 0.6538], ["N", 0.7259, 0.101, 0.7495], ["O", 0.3188, 0.7692, 0.8836], ["La", 0.3817, 0.2845, 0.7672], ["Ga", 0.0, 0.2828, 0.6979], ["Ga", 0.563, 0.8277, 0.8242], ["O", 0.2793, 0.9841, 0.9133], ["N", 0.8765, 0.491, 0.9083], ["O", 0.1866, 0.8519, 0.964], ["O", 0.7877, 0.9705, 0.8772], ["O", 0.4105, 0.0405, 0.7598], ["La", 0.9749, 0.2474, 0.7786], ["O", 0.3309, 0.6651, 0.9592], ["Ga", 0.8046, 0.8042, 0.6363], ["O", 0.1816, 0.5345, 0.9099], ["O", 0.5192, 0.6541, 0.9086], ["N", 0.777, 0.4889, 0.8221], ["O", 0.1049, 0.4339, 0.6718], ["Ga", 0.3195, 0.4268, 0.8237], ["O", 0.294, 0.7003, 0.7616], ["O", 0.8649, 0.4623, 0.7091], ["O", 0.6381, 0.193, 0.8042], ["N", 0.6037, 0.4372, 0.8802], ["O", 0.0035, 0.9417, 0.8321], ["La", 0.5644, 0.2546, 0.839], ["N", 0.9866, 0.9787, 0.6258], ["O", 0.495, 0.4684, 0.6188], ["Ga", 0.3276, 0.015, 0.9501], ["O", 0.8201, 0.1885, 0.6864], ["O", 0.2167, 0.0347, 0.6747], ["Ga", 0.6383, 0.6189, 0.746], ["O", 0.2721, 0.1723, 0.7257], ["N", 0.3423, 0.3727, 0.6742], ["O", 0.1826, 0.3488, 0.6202], ["O", 0.8665, 0.0947, 0.818], ["Ga", 0.1832, 0.0949, 0.83], ["O", 0.2058, 0.4659, 0.8003], ["N", 0.7754, 0.6388, 0.7738], ["N", 0.8441, 0.6614, 0.9576], ["N", 0.1552, 0.3126, 0.9582], ["Ga", 0.7844, 0.102, 0.8505], ["O", 0.5207, 0.9653, 0.6254], ["La", 0.2091, 0.8338, 0.8502], ["O", 0.9516, 0.2634, 0.9173], ["Ga", 0.6755, 0.0988, 0.7128], ["O", 0.122, 0.7153, 0.6755], ["N", 0.6302, 0.1747, 0.9094], ["N", 0.4908, 0.6637, 0.6691], ["O", 0.5808, 0.1973, 0.7041], ["O", 0.1376, 0.9384, 0.7641], ["Ga", 0.791, 0.5687, 0.8872], ["O", 0.3321, 0.1706, 0.965], ["La", 0.6431, 0.1677, 0.6542], ["O", 0.3081, 0.164, 0.6222], ["Ga", 0.1577, 0.9933, 0.6383], ["Ga", 0.8306, 0.3071, 0.8979], ["Ga", 0.087, 0.4196, 0.9392], ["O", 0.4727, 0.4892, 0.9618], ["Ga", 0.9083, 0.4582, 0.8416], ["O", 0.1746, 0.8467, 0.6217], ["O", 0.573, 0.8549, 0.7871], ["O", 0.0513, 0.165, 0.6805], ["Ga", 0.5347, 0.5021, 0.6824], ["La", 0.8843, 0.6546, 0.6843], ["N", 0.8854, 0.9534, 0.7685], ["Ga", 0.2691, 0.9306, 0.7854], ["Ga", 0.3016, 0.5279, 0.6803], ["N", 0.6079, 0.7708, 0.732], ["N", 0.0105, 0.5089, 0.9599], ["O", 0.0882, 0.5785, 0.8525], ["La", 0.8403, 0.8289, 0.931], ["O", 0.4988, 0.4418, 0.8125], ["O", 0.9988, 0.768, 0.7252], ["N", 0.8232, 0.6534, 0.6239], ["Ga", 0.5006, 0.7878, 0.6386], ["Ga", 0.4791, 0.6498, 0.9466], ["O", 0.3179, 0.6818, 0.6237], ["N", 0.3272, 0.4742, 0.861], ["Ga", 0.8474, 0.8518, 0.8611], ["Ga", 0.2267, 0.196, 0.6906], ["Ga", 0.9974, 0.1498, 0.9405], ["O", 0.2833, 0.5845, 0.7145], ["O", 0.0491, 0.0637, 0.9124], ["Ga", 0.791, 0.4696, 0.7819], ["O", 0.2156, 0.2399, 0.8074], ["Ga", 0.8612, 0.9287, 0.807], ["Ga", 0.8396, 0.4966, 0.9475], ["O", 0.9641, 0.9998, 0.9636], ["O", 0.4437, 0.5117, 0.7567], ["Ga", 0.6764, 0.3768, 0.7184], ["N", 0.7133, 0.7755, 0.8295], ["La", 0.5481, 0.8997, 0.8957], ["N", 0.3752, 0.2976, 0.9117], ["N", 0.9057, 0.7581, 0.8846], ["Ga", 0.2373, 0.5701, 0.8729], ["O", 0.2619, 0.0977, 0.8637], ["O", 0.4931, 0.0199, 0.9615], ["O", 0.6617, 0.3188, 0.6178], ["Ga", 0.548, 0.2932, 0.9079], ["Ga", 0.6665, 0.4792, 0.6297], ["Ga", 0.4134, 0.6564, 0.7431], ["O", 0.6784, 0.3315, 0.9616], ["Ga", 0.2235, 0.1125, 0.9004], ["Ga", 0.33, 0.3349, 0.6355], ["O", 0.636, 0.332, 0.758], ["Ga", 0.9433, 0.8214, 0.7587], ["La", 0.0712, 0.5582, 0.734], ["O", 0.0297, 0.5171, 0.6222], ["La", 0.2485, 0.9503, 0.7183], ["Ga", 0.1605, 0.6895, 0.6401], ["Ga", 0.6885, 0.6026, 0.8134], ["N", 0.8143, 0.2813, 0.8585], ["La", 0.1295, 0.7044, 0.9255], ["Ga", 0.6015, 0.1399, 0.7686], ["O", 0.0474, 0.3286, 0.7336], ["O", 0.646, 0.4363, 0.666], ["O", 0.5691, 0.9499, 0.6888], ["O", 0.3731, 0.7277, 0.8298], ["O", 0.5867, 0.9748, 0.8492], ["N", 0.6447, 0.5297, 0.7138], ["Ga", 0.6299, 0.8174, 0.6925], ["O", 0.6533, 0.808, 0.6183], ["Ga", 0.2619, 0.6526, 0.799]]}, "structure_after_r2scan": {"lattice_angstrom": [[9.567, 5.524, 0.0], [-9.567, 5.524, 0.0], [0.0, 0.0, 48.051]], "sites_fractional": [["Ga", 0.0009, 0.5024, 0.5833], ["Ga", 0.1691, 0.8381, 0.583], ["Ga", 0.0005, 0.0009, 0.5863], ["Ga", 0.1684, 0.3338, 0.582], ["Ga", 0.3294, 0.6659, 0.584], ["Ga", 0.3355, 0.1684, 0.5835], ["Ga", 0.5021, 0.5006, 0.581], ["Ga", 0.6662, 0.8306, 0.5806], ["Ga", 0.5041, 0.9932, 0.5869], ["Ga", 0.6676, 0.3275, 0.5815], ["Ga", 0.8385, 0.6686, 0.5843], ["Ga", 0.8404, 0.1655, 0.5892], ["N", 0.1667, 0.6696, 0.5704], ["N", 0.3413, 0.003, 0.5719], ["N", 0.1668, 0.1656, 0.5705], ["N", 0.3347, 0.503, 0.5702], ["N", 0.4967, 0.8292, 0.5702], ["N", 0.5006, 0.3311, 0.5693], ["N", 0.6698, 0.6649, 0.5691], ["N", 0.836, 0.0018, 0.5714], ["N", 0.6709, 0.1596, 0.5723], ["N", 0.8347, 0.4993, 0.5702], ["N", 0.0028, 0.8367, 0.5705], ["N", 0.9999, 0.3336, 0.5713], ["Ga", 0.1666, 0.6671, 0.5297], ["Ga", 0.3354, 0.0008, 0.5305], ["Ga", 0.166, 0.1656, 0.53], ["Ga", 0.3335, 0.501, 0.5295], ["Ga", 0.499, 0.8332, 0.5298], ["Ga", 0.4997, 0.3325, 0.5292], ["Ga", 0.6677, 0.6664, 0.5291], ["Ga", 0.8351, 0.002, 0.5306], ["Ga", 0.6676, 0.1642, 0.531], ["Ga", 0.8338, 0.5007, 0.5298], ["Ga", 0.9999, 0.8341, 0.5301], ["Ga", 0.9986, 0.3325, 0.5304], ["N", 0.0, 0.5, 0.5165], ["N", 0.1667, 0.8333, 0.5165], ["N", 0.0, 0.0, 0.5165], ["N", 0.1667, 0.3333, 0.5165], ["N", 0.3333, 0.6667, 0.5165], ["N", 0.3333, 0.1667, 0.5165], ["N", 0.5, 0.5, 0.5165], ["N", 0.6667, 0.8333, 0.5165], ["N", 0.5, 0.0, 0.5165], ["N", 0.6667, 0.3333, 0.5165], ["N", 0.8333, 0.6667, 0.5165], ["N", 0.8333, 0.1667, 0.5165], ["Ga", 0.0, 0.5, 0.4758], ["Ga", 0.1667, 0.8333, 0.4758], ["Ga", 0.0, 0.0, 0.4758], ["Ga", 0.1667, 0.3333, 0.4758], ["Ga", 0.3333, 0.6667, 0.4758], ["Ga", 0.3333, 0.1667, 0.4758], ["Ga", 0.5, 0.5, 0.4758], ["Ga", 0.6667, 0.8333, 0.4758], ["Ga", 0.5, 0.0, 0.4758], ["Ga", 0.6667, 0.3333, 0.4758], ["Ga", 0.8333, 0.6667, 0.4758], ["Ga", 0.8333, 0.1667, 0.4758], ["N", 0.1667, 0.6667, 0.4625], ["N", 0.3333, 1.0, 0.4625], ["N", 0.1667, 0.1667, 0.4625], ["N", 0.3333, 0.5, 0.4625], ["N", 0.5, 0.8333, 0.4625], ["N", 0.5, 0.3333, 0.4625], ["N", 0.6667, 0.6667, 0.4625], ["N", 0.8333, 1.0, 0.4625], ["N", 0.6667, 0.1667, 0.4625], ["N", 0.8333, 0.5, 0.4625], ["N", 0.0, 0.8333, 0.4625], ["N", 1.0, 0.3333, 0.4625], ["Ga", 0.1667, 0.6667, 0.4218], ["Ga", 0.3333, 1.0, 0.4218], ["Ga", 0.1667, 0.1667, 0.4218], ["Ga", 0.3333, 0.5, 0.4218], ["Ga", 0.5, 0.8333, 0.4218], ["Ga", 0.5, 0.3333, 0.4218], ["Ga", 0.6667, 0.6667, 0.4218], ["Ga", 0.8333, 1.0, 0.4218], ["Ga", 0.6667, 0.1667, 0.4218], ["Ga", 0.8333, 0.5, 0.4218], ["Ga", 0.0, 0.8333, 0.4218], ["Ga", 1.0, 0.3333, 0.4218], ["N", 0.0, 0.5, 0.4084], ["N", 0.1667, 0.8333, 0.4084], ["N", 0.0, 0.0, 0.4084], ["N", 0.1667, 0.3333, 0.4084], ["N", 0.3333, 0.6667, 0.4084], ["N", 0.3333, 0.1667, 0.4084], ["N", 0.5, 0.5, 0.4084], ["N", 0.6667, 0.8333, 0.4084], ["N", 0.5, 0.0, 0.4084], ["N", 0.6667, 0.3333, 0.4084], ["N", 0.8333, 0.6667, 0.4084], ["N", 0.8333, 0.1667, 0.4084], ["Ga", 0.0, 0.5, 0.3677], ["Ga", 0.1667, 0.8333, 0.3677], ["Ga", 0.0, 0.0, 0.3677], ["Ga", 0.1667, 0.3333, 0.3677], ["Ga", 0.3333, 0.6667, 0.3677], ["Ga", 0.3333, 0.1667, 0.3677], ["Ga", 0.5, 0.5, 0.3677], ["Ga", 0.6667, 0.8333, 0.3677], ["Ga", 0.5, 0.0, 0.3677], ["Ga", 0.6667, 0.3333, 0.3677], ["Ga", 0.8333, 0.6667, 0.3677], ["Ga", 0.8333, 0.1667, 0.3677], ["N", 0.1667, 0.6667, 0.3544], ["N", 0.3333, 1.0, 0.3544], ["N", 0.1667, 0.1667, 0.3544], ["N", 0.3333, 0.5, 0.3544], ["N", 0.5, 0.8333, 0.3544], ["N", 0.5, 0.3333, 0.3544], ["N", 0.6667, 0.6667, 0.3544], ["N", 0.8333, 1.0, 0.3544], ["N", 0.6667, 0.1667, 0.3544], ["N", 0.8333, 0.5, 0.3544], ["N", 0.0, 0.8333, 0.3544], ["N", 1.0, 0.3333, 0.3544], ["H", 0.3333, 1.0, 0.3332], ["H", 0.1667, 0.1667, 0.3332], ["H", 0.3333, 0.5, 0.3332], ["H", 0.5, 0.8333, 0.3332], ["H", 0.6667, 0.6667, 0.3332], ["H", 0.6667, 0.1667, 0.3332], ["H", 0.8333, 0.5, 0.3332], ["H", 0.0, 0.8333, 0.3332], ["H", 1.0, 0.3333, 0.3332], ["Ga", 0.0024, 0.5007, 0.9992], ["Ga", 0.1647, 0.8346, 0.0017], ["Ga", 0.9955, 0.0003, 0.0005], ["Ga", 0.1622, 0.3308, 0.9988], ["Ga", 0.3305, 0.6689, 0.9985], ["Ga", 0.3319, 0.168, 0.0035], ["Ga", 0.4988, 0.5028, 0.0009], ["Ga", 0.6655, 0.8339, 0.9983], ["Ga", 0.4975, 0.0008, 0.0009], ["Ga", 0.6684, 0.3372, 0.001], ["Ga", 0.8348, 0.6677, 0.997], ["Ga", 0.829, 0.1632, 0.0002], ["N", 0.1674, 0.6687, 0.0136], ["N", 0.3332, 0.0017, 0.0145], ["N", 0.1634, 0.1667, 0.0138], ["N", 0.3289, 0.5002, 0.0128], ["N", 0.4991, 0.8345, 0.0124], ["N", 0.5011, 0.337, 0.0136], ["N", 0.6673, 0.668, 0.0125], ["N", 0.828, 0.9975, 0.0138], ["N", 0.664, 0.1677, 0.0136], ["N", 0.8355, 0.5025, 0.0132], ["N", 0.9977, 0.8348, 0.0132], ["N", 0.9974, 0.3306, 0.013], ["Ga", 0.167, 0.6664, 0.0539], ["Ga", 0.3334, 0.9997, 0.0548], ["Ga", 0.1651, 0.1668, 0.0543], ["Ga", 0.3321, 0.5, 0.0535], ["Ga", 0.5001, 0.833, 0.0534], ["Ga", 0.5011, 0.3347, 0.0544], ["Ga", 0.6678, 0.6674, 0.0533], ["Ga", 0.832, 0.9992, 0.054], ["Ga", 0.6667, 0.1669, 0.0541], ["Ga", 0.8344, 0.5014, 0.0536], ["Ga", 0.9988, 0.833, 0.0537], ["Ga", 0.9998, 0.3331, 0.0536], ["N", 0.0, 0.5, 0.0674], ["N", 0.1667, 0.8333, 0.0674], ["N", 0.0, 0.0, 0.0674], ["N", 0.1667, 0.3333, 0.0674], ["N", 0.3333, 0.6667, 0.0674], ["N", 0.3333, 0.1667, 0.0674], ["N", 0.5, 0.5, 0.0674], ["N", 0.6667, 0.8333, 0.0674], ["N", 0.5, 0.0, 0.0674], ["N", 0.6667, 0.3333, 0.0674], ["N", 0.8333, 0.6667, 0.0674], ["N", 0.8333, 0.1667, 0.0674], ["Ga", 0.0, 0.5, 0.1081], ["Ga", 0.1667, 0.8333, 0.1081], ["Ga", 0.0, 0.0, 0.1081], ["Ga", 0.1667, 0.3333, 0.1081], ["Ga", 0.3333, 0.6667, 0.1081], ["Ga", 0.3333, 0.1667, 0.1081], ["Ga", 0.5, 0.5, 0.1081], ["Ga", 0.6667, 0.8333, 0.1081], ["Ga", 0.5, 0.0, 0.1081], ["Ga", 0.6667, 0.3333, 0.1081], ["Ga", 0.8333, 0.6667, 0.1081], ["Ga", 0.8333, 0.1667, 0.1081], ["N", 0.1667, 0.6667, 0.1214], ["N", 0.3333, 1.0, 0.1214], ["N", 0.1667, 0.1667, 0.1214], ["N", 0.3333, 0.5, 0.1214], ["N", 0.5, 0.8333, 0.1214], ["N", 0.5, 0.3333, 0.1214], ["N", 0.6667, 0.6667, 0.1214], ["N", 0.8333, 1.0, 0.1214], ["N", 0.6667, 0.1667, 0.1214], ["N", 0.8333, 0.5, 0.1214], ["N", 0.0, 0.8333, 0.1214], ["N", 1.0, 0.3333, 0.1214], ["Ga", 0.1667, 0.6667, 0.1622], ["Ga", 0.3333, 1.0, 0.1622], ["Ga", 0.1667, 0.1667, 0.1622], ["Ga", 0.3333, 0.5, 0.1622], ["Ga", 0.5, 0.8333, 0.1622], ["Ga", 0.5, 0.3333, 0.1622], ["Ga", 0.6667, 0.6667, 0.1622], ["Ga", 0.8333, 1.0, 0.1622], ["Ga", 0.6667, 0.1667, 0.1622], ["Ga", 0.8333, 0.5, 0.1622], ["Ga", 0.0, 0.8333, 0.1622], ["Ga", 1.0, 0.3333, 0.1622], ["N", 0.0, 0.5, 0.1755], ["N", 0.1667, 0.8333, 0.1755], ["N", 0.0, 0.0, 0.1755], ["N", 0.1667, 0.3333, 0.1755], ["N", 0.3333, 0.6667, 0.1755], ["N", 0.3333, 0.1667, 0.1755], ["N", 0.5, 0.5, 0.1755], ["N", 0.6667, 0.8333, 0.1755], ["N", 0.5, 0.0, 0.1755], ["N", 0.6667, 0.3333, 0.1755], ["N", 0.8333, 0.6667, 0.1755], ["N", 0.8333, 0.1667, 0.1755], ["Ga", 0.0, 0.5, 0.2162], ["Ga", 0.1667, 0.8333, 0.2162], ["Ga", 0.0, 0.0, 0.2162], ["Ga", 0.1667, 0.3333, 0.2162], ["Ga", 0.3333, 0.6667, 0.2162], ["Ga", 0.3333, 0.1667, 0.2162], ["Ga", 0.5, 0.5, 0.2162], ["Ga", 0.6667, 0.8333, 0.2162], ["Ga", 0.5, 0.0, 0.2162], ["Ga", 0.6667, 0.3333, 0.2162], ["Ga", 0.8333, 0.6667, 0.2162], ["Ga", 0.8333, 0.1667, 0.2162], ["N", 0.1667, 0.6667, 0.2295], ["N", 0.3333, 1.0, 0.2295], ["N", 0.1667, 0.1667, 0.2295], ["N", 0.3333, 0.5, 0.2295], ["N", 0.5, 0.8333, 0.2295], ["N", 0.5, 0.3333, 0.2295], ["N", 0.6667, 0.6667, 0.2295], ["N", 0.8333, 1.0, 0.2295], ["N", 0.6667, 0.1667, 0.2295], ["N", 0.8333, 0.5, 0.2295], ["N", 0.0, 0.8333, 0.2295], ["N", 1.0, 0.3333, 0.2295], ["H", 0.3333, 1.0, 0.2508], ["H", 0.1667, 0.1667, 0.2508], ["H", 0.3333, 0.5, 0.2508], ["H", 0.5, 0.8333, 0.2508], ["H", 0.6667, 0.6667, 0.2508], ["H", 0.6667, 0.1667, 0.2508], ["H", 0.8333, 0.5, 0.2508], ["H", 0.0, 0.8333, 0.2508], ["H", 1.0, 0.3333, 0.2508], ["O", 0.2567, 0.8231, 0.8147], ["O", 0.3558, 0.1283, 0.8072], ["O", 0.804, 0.1398, 0.9622], ["O", 0.6479, 0.8078, 0.9596], ["Ga", 0.4584, 0.4837, 0.8871], ["Ga", 0.3306, 0.3261, 0.9473], ["Ga", 0.6677, 0.1681, 0.9476], ["Ga", 0.0337, 0.362, 0.6377], ["O", 0.9588, 0.4705, 0.7729], ["N", 0.8054, 0.8799, 0.6719], ["N", 0.8715, 0.1865, 0.6298], ["Ga", 0.7346, 0.9469, 0.757], ["Ga", 0.9145, 0.0639, 0.6545], ["N", 0.7556, 0.1261, 0.7482], ["O", 0.3184, 0.7731, 0.8821], ["La", 0.4072, 0.3215, 0.7667], ["Ga", 0.0073, 0.2912, 0.6992], ["Ga", 0.5941, 0.8392, 0.819], ["O", 0.2784, 0.9875, 0.9115], ["N", 0.8855, 0.4978, 0.9082], ["O", 0.1916, 0.8596, 0.9638], ["O", 0.7976, 0.9817, 0.8758], ["O", 0.4352, 0.0438, 0.7601], ["La", 0.0019, 0.2817, 0.7801], ["O", 0.3375, 0.6749, 0.9596], ["Ga", 0.8089, 0.8109, 0.6359], ["O", 0.1946, 0.5356, 0.9116], ["O", 0.5301, 0.6644, 0.9084], ["N", 0.7997, 0.508, 0.8211], ["O", 0.111, 0.4411, 0.6724], ["Ga", 0.3423, 0.4752, 0.8229], ["O", 0.2981, 0.722, 0.7632], ["O", 0.8635, 0.4836, 0.7112], ["O", 0.6768, 0.2042, 0.8061], ["N", 0.6145, 0.45, 0.88], ["O", 0.0405, 0.9688, 0.8307], ["La", 0.5786, 0.2824, 0.8351], ["N", 0.9923, 0.9836, 0.6263], ["O", 0.4961, 0.4736, 0.6195], ["Ga", 0.3298, 0.0217, 0.9484], ["O", 0.8302, 0.209, 0.6864], ["O", 0.2227, 0.0406, 0.6755], ["Ga", 0.6428, 0.6346, 0.7474], ["O", 0.2761, 0.1774, 0.7275], ["N", 0.3417, 0.3779, 0.6751], ["O", 0.1838, 0.3516, 0.6207], ["O", 0.8929, 0.1127, 0.8175], ["Ga", 0.2127, 0.1376, 0.8273], ["O", 0.1805, 0.4847, 0.8053], ["N", 0.7881, 0.6511, 0.7725], ["N", 0.8453, 0.6635, 0.9578], ["N", 0.1581, 0.3126, 0.9582], ["Ga", 0.789, 0.1128, 0.8469], ["O", 0.5224, 0.9664, 0.6256], ["La", 0.1662, 0.8418, 0.8577], ["O", 0.9553, 0.2637, 0.9173], ["Ga", 0.6866, 0.1167, 0.7132], ["O", 0.1202, 0.7132, 0.6748], ["N", 0.6365, 0.1822, 0.9089], ["N", 0.495, 0.6717, 0.6701], ["O", 0.5867, 0.2082, 0.7038], ["O", 0.1501, 0.9036, 0.7666], ["Ga", 0.8046, 0.5759, 0.8854], ["O", 0.334, 0.1745, 0.9646], ["La", 0.6481, 0.1671, 0.6545], ["O", 0.3111, 0.17, 0.6227], ["Ga", 0.164, 0.999, 0.6392], ["Ga", 0.8369, 0.3112, 0.8974], ["Ga", 0.0854, 0.4165, 0.9394], ["O", 0.4735, 0.4951, 0.9618], ["Ga", 0.9214, 0.4628, 0.8404], ["O", 0.1775, 0.8503, 0.622], ["O", 0.6028, 0.9103, 0.7848], ["O", 0.0524, 0.1674, 0.6823], ["Ga", 0.5323, 0.5082, 0.6847], ["La", 0.8948, 0.6722, 0.6842], ["N", 0.9133, 0.9691, 0.7673], ["Ga", 0.3043, 0.9613, 0.7884], ["Ga", 0.3059, 0.5384, 0.6818], ["N", 0.6231, 0.7892, 0.7324], ["N", 0.0131, 0.5091, 0.9603], ["O", 0.0902, 0.5905, 0.8552], ["La", 0.8409, 0.8266, 0.9307], ["O", 0.5219, 0.4646, 0.8134], ["O", 0.0123, 0.7884, 0.7237], ["N", 0.8267, 0.6599, 0.6236], ["Ga", 0.502, 0.7878, 0.639], ["Ga", 0.484, 0.6574, 0.946], ["O", 0.3196, 0.6838, 0.6236], ["N", 0.3232, 0.4731, 0.8622], ["Ga", 0.8592, 0.868, 0.86], ["Ga", 0.2301, 0.1995, 0.692], ["Ga", 0.0074, 0.1507, 0.9391], ["O", 0.3012, 0.6129, 0.7151], ["O", 0.0599, 0.0681, 0.911], ["Ga", 0.8045, 0.483, 0.7807], ["O", 0.2319, 0.2831, 0.8055], ["Ga", 0.8982, 0.9541, 0.8058], ["Ga", 0.8445, 0.5012, 0.947], ["O", 0.965, 0.9998, 0.9627], ["O", 0.4526, 0.5509, 0.763], ["Ga", 0.6757, 0.3828, 0.7208], ["N", 0.7457, 0.7984, 0.8265], ["La", 0.5521, 0.9029, 0.8909], ["N", 0.3847, 0.306, 0.9114], ["N", 0.921, 0.7671, 0.8811], ["Ga", 0.2352, 0.571, 0.874], ["O", 0.2794, 0.1149, 0.8613], ["O", 0.4933, 0.0274, 0.9615], ["O", 0.6608, 0.3257, 0.6196], ["Ga", 0.5579, 0.302, 0.9063], ["Ga", 0.669, 0.489, 0.6309], ["Ga", 0.427, 0.6881, 0.7451], ["O", 0.684, 0.3361, 0.9617], ["Ga", 0.2356, 0.1276, 0.8983], ["Ga", 0.3317, 0.3408, 0.6366], ["O", 0.6484, 0.3372, 0.7604], ["Ga", 0.9587, 0.8289, 0.7584], ["La", 0.083, 0.5796, 0.733], ["O", 0.0307, 0.5178, 0.6223], ["La", 0.2673, 0.9651, 0.7216], ["Ga", 0.1616, 0.6902, 0.6397], ["Ga", 0.7109, 0.6208, 0.8121], ["N", 0.824, 0.2895, 0.8582], ["La", 0.1475, 0.7056, 0.9275], ["Ga", 0.623, 0.1348, 0.7716], ["O", 0.0698, 0.3534, 0.7334], ["O", 0.6613, 0.4707, 0.668], ["O", 0.5825, 0.9648, 0.6891], ["O", 0.4237, 0.6806, 0.82], ["O", 0.5955, 0.9689, 0.8453], ["N", 0.6016, 0.5036, 0.7195], ["Ga", 0.6367, 0.828, 0.6928], ["O", 0.6546, 0.8104, 0.6184], ["Ga", 0.275, 0.6748, 0.8006]]}, "definitions": "The barrier for holes is the channel's valence edge less the insulator's, and that for electrons is the insulator's conduction edge less the channel's. By our own rule, the glass's valence edge passes over one filled level for every 20 anions, which in oxides usually puts it 0.2 to 0.7 eV under the highest, and with nitrogen can put it further. Its conduction edge passes over up to as many empty levels that are spread over fewer than ten atoms.", "run_times": ["r²SCAN and HSE06 on the channel's crystal (4 atoms): 11 s on 16 vCPUs (Intel Xeon).", "melt, quench and vibrations of the glass with PET-MAD, 6 runs (115 atoms): 2,557 to 3,181 s each on 4 vCPUs (AMD EPYC).", "r²SCAN relaxation of the glass in the DFT code, 6 runs (115 atoms): 214 to 681 s each on 16 vCPUs (Intel Xeon).", "levels of the glass in the DFT code, once with HSE06 and twice with dielectric-dependent PBE0, 6 runs (115 atoms): 589 to 1,550 s each on 16 vCPUs (Intel Xeon).", "melt and quench of the insulator on the channel with PET-MAD, 10 runs (303 atoms): 1,294 to 3,641 s each on 16 vCPUs (AMD EPYC).", "r²SCAN relaxation of the stack in the DFT code, 10 runs (393 atoms): 434 to 1,323 s each on 16 vCPUs (Intel Xeon)."]}